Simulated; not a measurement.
{"formula": "NaAs4O6Br", "space_group": "Pnma", "property": "electric field gradients and quadrupole couplings", "method": {"name": "r²SCAN+rVV10", "program": "dft", "known_error": "In our tests on 74 crystals, 83 quadrupole couplings of various elements lay typically 10% from the measured ones, and within 25% four times in five, though small ones can be far off."}, "notes": ["The gradients are for atoms at rest. Vzz is the tensor's principal value of largest size. A coupling is the size of eQVzz/h, for the isotope's tabulated quadrupole moment Q (Stone, IAEA, INDC(NDS)-0833, 2021). A site's number counts its element's sites in the structure's order.", "The remaining notes are on the crystal's structure and ground state.", "The gap in r²SCAN+rVV10 is typically 20 to 30% too narrow, by our tests."], "caution": "Some of these results are doubtful; see the notes after them.", "values": {"sites": {"Na": {"Vzz_1e21_V_per_m2": 0.135, "asymmetry": 0.12, "isotope": "23Na", "quadrupole_coupling_size_MHz": 0.34, "highest_NQR_line_MHz": 0.171}, "As1": {"Vzz_1e21_V_per_m2": -27.3, "asymmetry": 0.01, "isotope": "75As", "quadrupole_coupling_size_MHz": 205, "highest_NQR_line_MHz": 103}, "As2": {"Vzz_1e21_V_per_m2": -26.7, "asymmetry": 0.09, "isotope": "75As", "quadrupole_coupling_size_MHz": 201, "highest_NQR_line_MHz": 100}, "As3": {"Vzz_1e21_V_per_m2": -24.4, "asymmetry": 0.13, "isotope": "75As", "quadrupole_coupling_size_MHz": 184, "highest_NQR_line_MHz": 92.1}, "As4": {"Vzz_1e21_V_per_m2": -25.9, "asymmetry": 0.12, "isotope": "75As", "quadrupole_coupling_size_MHz": 195, "highest_NQR_line_MHz": 97.5}, "O1": {"Vzz_1e21_V_per_m2": 12.1, "asymmetry": 0.49, "isotope": "17O", "quadrupole_coupling_size_MHz": 7.51, "highest_NQR_line_MHz": 2.16}, "O2": {"Vzz_1e21_V_per_m2": 10.8, "asymmetry": 0.83, "isotope": "17O", "quadrupole_coupling_size_MHz": 6.67, "highest_NQR_line_MHz": 1.81}, "O3": {"Vzz_1e21_V_per_m2": 11.8, "asymmetry": 0.61, "isotope": "17O", "quadrupole_coupling_size_MHz": 7.31, "highest_NQR_line_MHz": 2.06}, "O4": {"Vzz_1e21_V_per_m2": -10.1, "asymmetry": 0.97, "isotope": "17O", "quadrupole_coupling_size_MHz": 6.25, "highest_NQR_line_MHz": 1.66}, "Br": {"Vzz_1e21_V_per_m2": -4.88, "asymmetry": 0.06, "Vzz_axis": "at 68° to its shortest bond (to Na)", "isotope": "79Br", "quadrupole_coupling_size_MHz": 36.4, "highest_NQR_line_MHz": 18.2}}}, "structure": {"cell": {"a": 18.675, "b": 5.237, "c": 7.992}, "sites": [["Na", "4c", 0.0567, 0.25, 0.0942], ["As", "4c", 0.0449, 0.25, 0.6486], ["As", "4c", 0.1791, 0.25, 0.4069], ["As", "4c", 0.3337, 0.25, 0.7072], ["As", "4c", 0.3863, 0.25, 0.3304], ["O", "4c", 0.1389, 0.25, 0.61], ["O", "4c", 0.4051, 0.25, 0.5502], ["O", "8d", 0.0463, 0.5011, 0.8028], ["O", "8d", 0.1214, 0.0013, 0.3229], ["Br", "4c", 0.2156, 0.25, 0.0004]], "relaxed_in": "r²SCAN+rVV10", "starting_structure": "a measured one from the Crystallography Open Database"}, "ground_state": {"method": "r²SCAN+rVV10", "program": "dft", "energy_above_hull_meV_per_atom": 0, "magnetic_order": "none"}, "notes_on_the_results": {"notes": ["Among the atoms of Br, Vzz lies along 2 different directions.", "By Löwdin's projections, Br's p orbital along the axis of Vzz holds 1.90 electrons, and the two across it 1.83 each on average. These counts move charge from anions to cations, so they compare only between sites with like neighbours, and to about 0.03 electron. In our tests an imbalance of under 0.2 electron followed the gradient poorly.", "Where the asymmetry is near 1, Vzz's sign and axis say little."]}, "run_times": {"this_property": ["r²SCAN+rVV10 single point with electric field gradients (48 atoms, 48 k-points): 34 s on 16 vCPUs (AMD EPYC).", "r²SCAN+rVV10 single point (48 atoms, 48 k-points): 48 s on 16 vCPUs (AMD EPYC).", "Together these used 22 vCPU-minutes."]}}